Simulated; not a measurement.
{"formula": "MgCu2", "space_group": "Fd-3m", "property": "the elastic constants, and the bulk, shear and Young's moduli", "method": {"name": "small strains, starting from the crystal as relaxed in LDA", "program": "our DFT code", "run_in": "LDA", "as_run": ["The strained cells have a Gaussian smearing of 0.1 eV, on a k-mesh whose supercell is about 100 Å across.", "Our DFT code strained the relaxed crystal, in LDA."], "in_general": "The cell is strained slightly along each independent direction, its atoms are relaxed, and the elastic constants are read from the stresses, in the ground state's own method and magnetic order. The moduli are Hill's means for a dense polycrystal at 0 K. They say how a perfect crystal gives at first, and nothing of when it yields or breaks. Our DFT code, VASP or ABINIT gives the forces and stresses, and our own scripts fit the constants to them. Outside our DFT code they also relax the atoms, and they correct VASP's stress for its cutoff."}, "notes": ["Our DFT code strained the relaxed crystal, in LDA."], "structure": {"origin_choice": 2, "cell": {"a": 6.842}, "sites": [["Mg", "8a", 0.125, 0.125, 0.125], ["Cu", "16d", 0.5, 0.5, 0.5]], "relaxed_in": "LDA", "starting_structure": "a measured one from the Crystallography Open Database"}, "values": {"bulk_modulus_in_GPa": 117, "shear_modulus_in_GPa": 45, "Young's_modulus_in_GPa": 121}, "notes_on_the_results": {"notes": ["Elastic constants in GPa (atoms relaxed under strains of about 2%): C₁₁ = 163, C₁₂ = 93.7, C₄₄ = 54.6.", "A polycrystal, by Hill's mean: bulk modulus 117 GPa, shear modulus 45.5 GPa, Young's modulus 121 GPa, Poisson's ratio 0.33.", "The strained cells have a Gaussian smearing of 0.1 eV, on a k-mesh whose supercell is about 100 Å across. A Gaussian smearing of 0.1 eV, as here, can hide a softness that comes from flat bands at the Fermi level, and this calculation tests neither that width nor its k-mesh."]}, "run_times": {"this_calculation": ["Our DFT code, LDA relaxation in a fixed cell for the elastic constants, 2 runs (6 atoms, 21×21×21 k-mesh, 3 steps): 4.4 to 4.8 min each on 4 vCPUs (Intel Xeon)."]}}